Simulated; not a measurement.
{"formula": "Sc4Cu3Ag", "space_group": "P4/mmm", "property": "surface energy and work function", "of": {"face": "(1 0 0)", "terminations": ["4 Sc, with Cu3Ag at 1.63 Å beneath it as cut", "Cu3Ag, with 4 Sc at 1.63 Å beneath it as cut"]}, "method": {"name": "r²SCAN on a slab", "program": "dft", "known_error": "In our r²SCAN tests, work functions were 0.2 eV too low on average and up to 0.7 (37 faces of 16 crystals), and five elements' mean surface energies within 21% of measurement; compounds' are untested."}, "notes": ["The surface stress is rough: in our test on one face of a metal, it went from 0.8 to 1.9 N/m with the mesh and the thickness.", "The slab's two sides differ, so its energy and stress are their means, and any pair of numbers is in the order of the terminations.", "The slab is bare and stoichiometric. A learned potential (PET-OMat) chose its cut and starting positions, from which r²SCAN relaxed it, with its middle held. A reconstruction may have been missed, and no other thickness was tried."], "values": {"mean_surface_energy_J_per_m2": 1.64, "work_function_eV": [3.41, 4.2], "mean_tensile_surface_stress_averaged_over_directions_N_per_m": 1.1, "outer_atoms_move_out_from_slab_middle_A": [{"Sc": -0.09}, {"Cu": -0.14, "Ag": 0.06}]}, "structure": {"cell": {"a": 3.266, "c": 13.267}, "sites": [["Sc", "2g", 0, 0, 0.1211], ["Sc", "2g", 0, 0, 0.3615], ["Cu", "1c", 0.5, 0.5, 0], ["Cu", "2h", 0.5, 0.5, 0.2421], ["Ag", "1d", 0.5, 0.5, 0.5]], "relaxed_in": "r²SCAN", "starting_structure": "a guess, made by putting other elements into another crystal's structure, and relaxing or resizing it with learned potentials", "slab": {"atoms": 32, "thickness_A": 13.1, "surface_cell": {"a": 3.27, "b": 13.27, "gamma": 90.0}}}, "ground_state": {"method": "r²SCAN", "program": "dft", "energy_above_hull_meV_per_atom": 2, "magnetic_order": "none"}, "notes_on_the_results": {"notes": ["The cut breaks 27.7 Sc–Cu (2.80 to 2.81 Å), 9.2 Sc–Ag (2.95 Å), 9.2 Sc–Sc (3.27 Å), 6.9 Cu–Cu (3.27 Å) and 2.3 Ag–Ag (3.27 Å) bonds per nm², for the two new faces together.", "Another cut of this face gives 1.65 J/m², as the mean of its two sides."]}, "run_times": {"this_property": ["The learned potential PET-OMat, first guess at the structure, which DFT may not use (8 atoms): 11 s on 4 vCPUs (AMD EPYC).", "The learned potential PET-OMat, screening and relaxations of candidate slabs, 3 runs (at most 112 atoms): from 92 s (1 face) to 5.0 min (15 faces) on 16 vCPUs (AMD EPYC), summing to 8.2 min.", "r²SCAN relaxation in a fixed cell (8 atoms, 144 k-points, cell with vacuum, 4 steps): 47 s on 4 vCPUs (Intel Xeon).", "r²SCAN relaxation in a fixed cell, 4 runs (cell with vacuum): from 39 s (32 atoms, 36 k-points, 5 steps) to 5.9 min (64 atoms, 24 k-points, 8 steps) on 16 vCPUs, summing to 11 min.", "r²SCAN single point, 4 runs (8 atoms): from 26 s (1,445 k-points) to 1.8 min (1,428 k-points) on 4 vCPUs (Intel Xeon), summing to 4.1 min.", "r²SCAN single point, 5 runs: from 25 s (16 atoms, 714 k-points) to 2.3 min (64 atoms, 34 k-points, cell with vacuum) on 16 vCPUs, summing to 7.2 min.", "Together these used 7.4 vCPU-hours.", "These runs were for 5 cuts of its faces together."]}}